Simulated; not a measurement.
{"series": "HCN* → CH* + N* on tetragonal WSi₂(112)", "what_changes": "the layer that covers the face", "about": "These values are gathered from the members' own records, and the series may have further members that aren't given here. A pair of members is compared in the methods that have both. The methods disagree on it if two put it in opposite orders, each by more than any stated margin, and it's otherwise too close to tell if one is within that margin. Signs are counted likewise. A percentage is null where the mean size is within the margin. Agreement between methods doesn't show that they're right.", "quantities": [{"quantity": "the top above the free molecule, in eV", "methods_and_checks": ["Plane-wave PAW DFT. rev-vdW-DF2 made the structures and vibrations, from starts that learned potentials proposed, and r²SCAN+rVV10, optB88-vdW and RPBE are single points on those structures. optB88-vdW is close kin to rev-vdW-DF2, so their agreement shows little. RPBE has no dispersion, so it binds large fragments too weakly, to the slab and to each other. A star marks what is adsorbed. Energies are electronic, with no zero-point energy unless they say so. PET-MAD ran with D3 dispersion. A covered cell keeps its whole layer, and no barrier to getting through that is counted. Against 15 barriers of small molecules on Ru, Rh, Ir and NiAl, derived from measurements (three are those of functionals that match molecular beams, one of them RPBE), the mean absolute error was 0.41 eV (46% of the mean size) in rev-vdW-DF2, 0.50 (55%) in r²SCAN+rVV10, 0.35 (39%) in optB88-vdW and 0.16 (18%) in RPBE. On average rev-vdW-DF2 put the 7 from the gas 0.56 eV (77%) too low, the 5 splittings on the surface 0.29 eV (31%) too low and the 3 recombinations 0.28 eV (22%) too high. In rev-vdW-DF2, 29 differences between them of over 0.2 eV (0.87 on average) were 58% off, and 86% had the right sign. So rev-vdW-DF2 missed our pass mark (0.2 eV and 25%, with differences under 50% off and 85% right in sign). RPBE met it. Trends between faces are barely tested. No measured case had a halogen, a precursor or a large ligand, or was on Mo or a silicide. That check is of clean faces. Among spectators only two values were checked, water's binding among O on Ru and CO's barrier to burning among O on Rh (with 0.44 of a layer, against the measured 0.5), and the mean absolute error was 0.18 eV (20% of the mean size) in rev-vdW-DF2, 0.33 (37%) in r²SCAN+rVV10, 0.18 (21%) in optB88-vdW and 0.27 (30%) in RPBE. These are too few for a pass."], "members": [{"member": "none", "rev-vdW-DF2": -0.65, "r²SCAN+rVV10": -0.79, "optB88-vdW": -0.62, "RPBE": 0.13}, {"member": "N*, 15 in the cell, or 12.1 a nm²", "note": "Its own record lists doubts. ", "r²SCAN+rVV10": -0.54, "optB88-vdW": -0.34, "RPBE": 0.74}, {"member": "Si*, 18 in the cell, or 14.5 a nm²", "note": "Its own record lists doubts.", "rev-vdW-DF2": -1.41, "r²SCAN+rVV10": -1.78, "optB88-vdW": -1.58, "RPBE": -0.71}]}]}